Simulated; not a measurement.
{"formula": "Sr2Pd3Ge", "space_group": "R-3m", "property": "orbital make-up of the electronic states", "method": {"name": "r²SCAN, with Löwdin's projections of the states", "program": "our DFT code", "known_error": "In our tests on 61 crystals, our DFT code and VASP agreed within 0.05 eV on a centre and 1 point on a share nine times in ten, but another choice of orbitals often changes a share by 10 to 60% of itself, and typically moves a centre by 0.1 eV, or by 0.3 for an early metal's d and 0.7 for a metal's p."}, "notes": ["Our DFT code projects the states on free atoms' orbitals, made orthogonal by Löwdin's method, and our own script averages over energy, so counts and shares are approximate.", "A shell's centre is the mean energy of the middle 80% of its filled states, over all its element's atoms, and its marks are the means around their 10% and 90% points. Its count includes its share of the bonds, so a formally empty shell has one too.", "Energies are from the Fermi level, and states are counted down to −12 eV, or −17 for Ge 4s and Ge 4p. A shell may have gaps between its marks, so its centre is a mean and needn't be a level. Weight in a distant band can pull a mark far out, and the centre too.", "Densities of states are of both spins, and are converged to about 5%, except beside narrow peaks and in dips. Those at the Fermi level are averaged over about 0.1 eV, so beside a steep edge they take in its tail.", "The rest of the states lies in shells that aren't named, such as most elements' outer s, or in no orbital, as between the atoms. Most metals' empty p shells aren't projected on, so their neighbours' counts and shares take in part of that weight.", "The empty d shell of Sr is projected on for the shares, and not for the counts.", "The d shell of Sr is wide enough to take in part of the neighbours' states, so its weight at the Fermi level can be too high."], "structure": {"cell": {"a": 5.766, "c": 12.725}, "sites": [["Sr", "6c", 0, 0, 0.3727], ["Pd", "9d", 0.5, 0, 0.5], ["Ge", "3a", 0, 0, 0]], "relaxed_in": "r²SCAN", "starting_structure": "a calculated one from the Alexandria database"}, "values": {"filled_shells": {"Pd 4d": {"electrons_per_atom": 9.5, "centre_eV": -3.22, "lower_mark_eV": -4.4, "upper_mark_eV": -2.0}, "Ge 4s": {"electrons_per_atom": 1.5, "centre_eV": -8.97, "lower_mark_eV": -9.6, "upper_mark_eV": -4.0}, "Ge 4p": {"electrons_per_atom": 3.4, "centre_eV": -2.98, "lower_mark_eV": -5.0, "upper_mark_eV": -0.7}}, "states_at_the_fermi_level_per_eV_per_atom": 0.43, "mean_states_per_eV_per_atom_in_ranges_from_the_fermi_level": {"−1.5 to 0 eV": 0.37, "−0.3 to 0 eV": 0.31, "0 to 0.3 eV": 0.52, "0 to 1.5 eV": 0.49}, "shares_at_the_fermi_level_percent": {"Sr 4d": 32, "Pd 4d": 26, "Ge 4p": 12, "Ge 4s": 5, "the rest": 25}, "states_at_the_fermi_level_per_eV_per_atom_of_its_element": {"Sr 4d": 0.4, "Pd 4d": 0.22, "Ge 4s": 0.13, "Ge 4p": 0.32}}, "ground_state": {"method": "r²SCAN", "program": "our DFT code", "energy_above_hull_meV_per_atom": 38, "magnetic_order": "none"}, "notes_on_the_results": {"notes": ["Within 1.5 eV of the Fermi level the density of states, per eV and atom and averaged over about 0.1 eV, is highest (0.54) at +0.15 eV. Within 1.5 eV of the Fermi level it is lowest (0.27) at −0.35 eV."]}, "run_times": {"this_property": ["Our DFT code, r²SCAN single point with density of states, 2 runs (6 atoms, 8×8×8 k-mesh, 14×14×14 k-mesh for the density of states): 14 to 16 s each on 16 vCPUs (AMD EPYC).", "Of these, the runs added for the analysis of the shells (methods run: r²SCAN) used 4.3 vCPU-minutes.", "Of these, the runs added for the analysis of the Fermi level (methods run: r²SCAN) used 3.7 vCPU-minutes.", "A calculation may also rest on runs that weren't added for it."]}}